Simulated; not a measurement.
{"formula": "MoAlGe", "space_group": "P3_212", "property": "optical response and colour of a metal", "method": {"name": "r²SCAN", "program": "dft", "known_error": "In our tests on 21 metals, its reflectance near 633 nm missed the measured one by 4 percentage points in the median, but by 19 to 28 in copper, TiN and AuAl₂, and in an earlier test by 38 in VN."}, "notes": ["The spectrum is that of independent particles, without local fields or spin–orbit coupling. The free electrons' damping isn't calculated, but taken as 0.1 eV. The transitions between bands are smeared by 0.1 eV, and their lifetimes, which would smooth peaks and dips, are left out.", "A reflectance is a flat surface's at normal incidence, and the colour is that of its mirror reflection in daylight. They and ε are means over polarisations. The film is free-standing and has that mean ε, and the sunlight is AM1.5G. The sphere is far smaller than the wavelength, and a value for a range is a mean over photon energy.", "The lowest plasmon is taken as the first energy at which ε₁ rises through zero with an ε₂ under 2, or under 5 if that zero is sharp. The strongest peak of energy loss can lie far higher. Over 8 eV ε₁ often grazes zero, so the plasmon can be many eV wide, and another zero could have counted. Its energy hasn't been tested against measurement."], "structure": {"cell": {"a": 4.818, "c": 6.677}, "sites": [["Mo", "3a", 0.1637, 0.8363, "2/3"], ["Al", "3a", 0.5007, 0.4993, "2/3"], ["Ge", "3a", 0.8296, 0.1704, "2/3"]], "relaxed_in": "r²SCAN", "starting_structure": "a calculated one from the Materials Project"}, "values": {"unscreened_plasma_energy_of_free_electrons_eV": 2.7, "least_unscreened_plasma_energy_over_polarisations_eV": 2.27, "polarisation_of_plasmon_and_onset": "along c", "lowest_plasmon_eV": 20.3, "interband_onset_eV": null, "reflectance_percent": {"450 nm": 47, "550 nm": 45, "633 nm": 45, "650 nm": 45}, "permittivity_at_633_nm": {"ε1": 14, "ε2": 16}, "interband_ε2": {"0.5 eV": 21, "0.75 eV": 11, "1 eV": 18, "1.25 eV": 15, "1.5 eV": 18, "2 eV": 15, "3 eV": 16, "5 eV": 17}, "colour_CIELAB": {"L*": 73, "a*": 1, "b*": -1, "C*": 2}, "sunlight_absorbed_by_an_opaque_piece_percent": 54, "daylight_through_a_10_nm_film_percent": 26, "width_of_hyperbolic_range_eV": 0.01, "absorption_of_a_small_sphere_in_water_um2_per_um3": {"400 to 700 nm": 7.8, "700 to 1350 nm": 3.8}, "mean_interband_ε2_from_800_to_2500_nm": 15}, "ground_state": {"method": "r²SCAN", "program": "dft", "energy_above_hull_meV_per_atom": 0, "magnetic_order": "none"}, "notes_on_the_results": {"notes": ["The free electrons' plasma energy is 2.70 eV (2.3 across c and 3.4 along c). The plasmon is given for light polarised along c, where the crystal conducts best. That polarisation's ε₁ first rises through zero at 0.77 eV, but with an ε₂ of 7.5 that is too damped to count as a plasmon. The lowest zero that is sharp, or has little loss, is the plasmon at 20.30 eV.", "Up to 8 eV, the mean ε₂ of the transitions between bands has a local peak of 21 at 5.6 eV. For light polarised along c, the ε₂ of the transitions between bands is already over 1 at 0.3 eV, the lowest energy that is looked at, so no onset is given. A clear window, in which it stays under 1 just above the plasmon, is looked for only where the plasmon lies under 5 eV.", "At 633 nm, depending on the polarisation, it reflects 46% across c and 42% along c, a contrast of 5 points by the unrounded values.", "Between 0.5 and 5 eV, a small sphere of it in water absorbs with its most prominent peak at 0.74 eV, where its cross-section for each volume is 4.4 μm² per μm³ and ε is −3.0 + 7.7i for the polarisation that absorbs most. By 5 eV that cross-section has risen further, to 23. The sphere's plasmon needs ε₁ near −3.5 and a small ε₂.", "From 0.47 eV to 0.77 eV, ε₁ is negative for one polarisation and positive for another. But to count as hyperbolic it has to be larger in size than ε₂ in both, and no such range is 0.05 eV wide. Within that stretch it comes nearest at 0.68 eV, where ε is 15 + 14i across c and −9.8 + 9.2i along c."]}, "run_times": {"this_property": ["r²SCAN single point with independent-particle optics (9 atoms, 567 k-points, 57 empty bands, k·p interpolation between the k-points): 18 min on 4 vCPUs (AMD EPYC)."]}}